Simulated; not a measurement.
{"formula": "MgZnSi", "space_group": "Pnma", "property": "relaxed structure and formation energy", "method": {"name": "r²SCAN", "program": "dft", "known_error": "On alloys and other crystals with few anions or none in our tests, it missed measured formation enthalpies by 0.05 eV per atom and volumes by 1.5% on average. Its competing phases and elements may have used any of our builds. Put on one zero, their energies agreed within 0.13 meV per atom in nine of ten, but about one magnetic run in fifty ended in another state."}, "notes": ["A learned potential took the relaxation's first steps, and DFT finished it. No distortion of lower symmetry was looked for, except any that an order of spins or orbitals brings, so the crystal may be unstable against one.", "The hull is built from a list of measured and predicted phases of these elements, in the same method. Most of those were relaxed by a learned potential and then loosely by DFT, which in a few left the potential's cell as it was.", "The states at the Fermi level are averaged over about 0.1 eV.", "The formation energy is relative to hcp Mg, hcp Zn and diamond Si."], "values": {"formation_energy_eV_per_atom": -0.062, "energy_above_hull_meV_per_atom": 72, "cohesive_energy_eV_per_atom": 2.68, "band_gap_eV": 0.0, "states_at_fermi_level_per_eV_per_atom": 0.22, "unenhanced_sommerfeld_coefficient_mJ_per_K2_per_mol_of_atoms": 0.51, "density_g_per_cm3": 3.86, "volume_Å3_per_atom": 16.88, "magnetic_order": "none", "dimensions_of_bonding": 3, "is_polar": false, "nearest_neighbours_Å": {"Zn–Si": 2.49, "Mg–Si": 2.69}, "neighbours": {"Mg": "5 Si (1 at 2.69, 2 at 2.84 and 2 at 2.90 Å), 6 Zn at 2.96 to 3.18 Å and 2 Mg at 3.27 Å", "Zn": "4 Si (1 at 2.49, 2 at 2.52 and 1 at 2.61 Å), 2 Zn at 2.89 Å and 6 Mg at 2.96 to 3.18 Å", "Si": "4 Zn (1 at 2.49, 2 at 2.52 and 1 at 2.61 Å) and 5 Mg (1 at 2.69, 2 at 2.84 and 2 at 2.90 Å)"}, "shortest_distances_of_other_pairs_Å": {"Si–Si": 3.91}, "lowest_mixture_of_other_formulas": [{"formula": "MgZn2", "space_group": "P6_3/mmc", "share_of_atoms": 0.5, "formation_energy_eV_per_atom": -0.165, "structure_is_from": "the Materials Project"}, {"formula": "Mg2Si", "space_group": "Fm-3m", "share_of_atoms": 0.25, "formation_energy_eV_per_atom": -0.204, "structure_is_from": "the Materials Project"}, {"formula": "Si", "share_of_atoms": 0.25}], "energy_above_that_mixture_meV_per_atom": 72}, "structure": {"cell": {"a": 6.833, "b": 4.012, "c": 7.39}, "sites": [["Mg", "4c", 0.0285, 0.25, 0.1728], ["Zn", "4c", 0.1375, 0.25, 0.5609], ["Si", "4c", 0.2606, 0.25, 0.878]], "relaxed_in": "r²SCAN", "before_relaxation": {"source": "a calculated one from the Alexandria database", "space_group": "Pnma", "cell": {"a": 6.847, "b": 3.997, "c": 7.585}, "sites": [["Mg", "4c", 0.0327, 0.25, 0.1702], ["Zn", "4c", 0.1366, 0.25, 0.5643], ["Si", "4c", 0.2601, 0.25, 0.8762]]}}, "notes_on_the_results": {"notes": ["Another structure of this formula, one built by analogy with a form of CaZnSi, in space group P6_3/mmc, lies 51 meV per atom above the crystal.", "No lower state came from starting with parallel spins.", "Its electrons could fill whole bands, but these overlap the next by at least 1.15 eV."]}, "run_times": {"relaxation_and_ground_state": ["The learned potential PET-MAD, first guess at the structure, which DFT may not use (12 atoms): 17 s on 4 vCPUs (AMD EPYC).", "r²SCAN single point, 4 runs (12 atoms): from 10 s (168 k-points, light settings) to 17 s (168 k-points, spin-polarised, light settings) on 4 vCPUs (AMD EPYC), summing to 55 s.", "r²SCAN single point (12 atoms, 450 k-points): 9 s on 16 vCPUs (AMD EPYC).", "r²SCAN relaxation (12 atoms, 192 k-points, 6 steps): 10 s on 16 vCPUs (AMD EPYC).", "r²SCAN single point with band energies (12 atoms, 224 k-points, bands at 204 k-points): 8 s on 16 vCPUs (AMD EPYC).", "Together these used 12 vCPU-minutes."]}}